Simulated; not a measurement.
{"property": "capture of carriers at a defect's level", "host": "wurtzite BeO", "formula": "BeO", "space_group": "P6_3mc", "defect": "an interstitial H", "symbol": "H_i", "level": "(0/-1)", "series": ["Capture at the levels of H_i in wurtzite BeO", "Capture at the (0/-1) level of H_i in wurtzite BeO, alone and with a neighbouring defect", "Capture at the (0/-1) level of interstitials in wurtzite BeO", "Capture at the (0/-1) level of interstitial H, in several hosts"], "method": "Every value is calculated by DFT, and not measured, in our plane-wave PAW DFT code. Each is under its method's name: the screened hybrid HSE06; DD-r²SCAN, which is r²SCAN with a share of 1/ε∞ = 0.338 of unscreened exact exchange; the middle-range hybrid HISS; or plain r²SCAN, whose gap is too narrow. The cell has 224 sites, on r²SCAN's lattice, with one mean-value k-point and smooth cutoffs centred on 510 eV (HSE06 and HISS) and 540 eV (DD-r²SCAN and r²SCAN). Each charge's start came from a search of many sites, shapes and spins in r²SCAN and HSE06, on an earlier build. HSE06 relaxed those starts. To find two states that a downhill path joins, one charge's structure is then given the other charge and relaxed. Each method relaxed both states at those spins, and followed each along the line through the minima, with closed shells kept unpolarised. Lower electronic states were searched for at both minima's structures, and not at the other points. The points take a looser SCF tolerance than the default, which moved a test's energy by under 0.2 meV. Where the carrier leaves its orbital on the defect, the difference of the two curves is extended as a straight line. Levels have Kumagai and Oba's correction (Phys. Rev. B 89, 195205), and count from that method's own band edges. The ions beyond the cell are added, as a second vibration that a point charge displaces, to the relaxation energies, Huang–Rhys factors, light, barriers and cross-sections. Cross-sections follow Alkauskas, Yan and Van de Walle (Phys. Rev. B 90, 075202), on each method's anharmonic curves. All take HSE06's electron–phonon coupling with the bands within 26 meV of the edge, uncorrected for the cell's charge, and a point charge's Sommerfeld factor at HSE06's harmonic mean mass. That analysis is by our own code. There is no spin–orbit coupling, dispersion term, vibrational entropy or narrowing of the gap by vibrations.", "lab_check": {"result": "This kind missed most of the marks that were set before it was compared with measurements. Only its levels passed. The figures are HSE06's, mostly for Si, Ge and GaN, and no gate oxide or silicon nitride was checked.", "levels": "Passed in HSE06 and DD-r²SCAN, and missed in the other two. 55 of 57 were found, and missed by 0.13 eV on average (10% of the gap), and by up to 0.67. DD-r²SCAN's missed by 0.13, HISS's by 0.18 and r²SCAN's by 0.28. Differences within a host missed by 0.14 eV, which is 90% of their mean size, though those over 0.2 eV had the right sign in 93% of pairs. The only three in oxides (Ga₂O₃ and ZnO) were all about 0.4 eV too shallow (34 to 71% of their depth). HSE06's gaps of GaN and AlN are 8% too narrow, and the other hybrids' 5 to 16% too wide. Oxides' gaps may be further off.", "relaxation_energies": "Missed. 20 were too large by 0.17 eV on average (53% of the measured mean), as an offset and not a factor, and the other hybrids' were larger still. In GaN about 0.07 eV of that comes from how the measured ones are defined. Changes within a host were good to 28%, and those over 0.1 eV had the right sign in 96% of pairs. Ten phonon energies were 37% too low, largely as they leave out the ions beyond the cell.", "light": "Missed. All 16 energies were too low, by 0.45 eV on average (17%; DD-r²SCAN's missed by 12% and HISS's by 11%) and by up to 1.3 in ZnO, though changes over 0.2 eV within a host all had the right sign. Ten widths in GaN were within 11% on average, but their order was unreliable.", "cross_sections": "Missed badly. 30 of 44 got a value. The 16 that release under three times their relaxation energy were off by a median factor of 10, and by up to 10⁵. The other 14 were off by a median factor of about 6,000, and by up to 10¹⁰ or more, nearly all too low, as were all 7 at attractive centres.", "barriers": "Missed. The cross-sections' own had a value for only 11, which missed by 0.02 eV on average, or as much as their size. Of the 16 classical barriers on the curves, 8 were under 0.1 eV, and the rest were 0.12 to 2.3 eV. So a high barrier or a small cross-section here doesn't show that the real capture is slow."}, "known_error": "A random sample, of 69 levels of 25 defects, was repeated in HSE06 in a cell about twice as large, at one k-point. In gaps over 2 eV the levels moved by 0.3% of the gap on average, the relaxation energies by 1.5% of their mean and the barriers by 5% of theirs. In narrower gaps those were 1.3%, 7% and 27%, the last mostly in a few cases. Cross-sections typically moved under twofold, but at worst by over 10⁵ (in Ge). By the later, fuller set of those repeats, about one in nine distances between the minima, and one in seven Huang–Rhys factors, moved by 10% or more. Searching 26 crossings in all coordinates changed their barriers by about 20% of their mean, and lowered 5 by over 0.1 eV. In a small cell, VASP's HSE06 repeated 172 sums of the two relaxation energies to 0.3% of their mean in the wider gaps, and to 0.5% in the narrower. In one more it ended in another electronic state, and was 55% higher. A barrier that rests on an extended curve is rough. Searching 61 defects again, with three times the random moves, found a lower state at 7 of their 183 stable charges (4%).", "definitions": "Q is the mass-weighted distance along the straight line from the higher charge's minimum (x = 0) to the lower's (x = 1). A charge's relaxation energy is its energy at the other's structure above its own minimum. Its phonon energy is from the cell's curvature along Q about that minimum, and its Huang–Rhys factor counts the phonons in its relaxation. A barrier on the curves is the least classical energy at which the two states meet, with the carrier at its band's edge. Tunnelling or a crossing off the line can make a real activation energy far lower, and a repulsive centre's field adds to it. Marcus's is (released − λ)²/4λ, for the mean relaxation energy λ, where the two are within twofold. A capture is inverted if it releases more than the final charge's relaxation energy. Light's energies are vertical ones, between the level and that band's edge. They're given where they lie in the gap and both charges keep the carrier on the defect, and don't show that it glows. A width is at half height, for a Gaussian. It takes one vibration along the line for all those in the cell, and so is narrower than they would give wherever soft and stiff ones both take part. A cross-section is for direct capture by many phonons alone, into one final structure, and is the coefficient over √(3kT/m), with the density-of-states mass. It leaves out capture through excited or hydrogen-like states, other vibrations, Auger capture and light, so a real one can be far larger. The carrier is taken to be in its band, though many oxides trap holes by themselves. A host's atom between the sites, with an empty site beside it, has sometimes just swung aside by about 1 Å, with its bonds whole. A small v is a vacancy.", "band_gap_eV": {"HSE06": 9.56, "DD-r²SCAN": 11.71, "HISS": 10.84, "r²SCAN": 8.56}, "level_above_valence_band_eV": {"HSE06": 4.76, "DD-r²SCAN": 5.99, "HISS": 5.42, "r²SCAN": 4.04}, "distance_between_the_minima_u½Å": {"HSE06": 1.47, "DD-r²SCAN": 1.51, "HISS": 1.51, "r²SCAN": 1.47}, "longest_move_of_an_atom_Å": {"HSE06": 0.22, "DD-r²SCAN": 0.22, "HISS": 0.22, "r²SCAN": 0.21}, "part_of_each_relaxation_energy_from_ions_beyond_the_cell_eV": 0.35, "states": [{"charge": 0, "net_spin_μB": 1, "structure_in_HSE06": "One H lies between the sites, with 3 Be at 1.69 Å and 6 O at 1.89 to 2.01 Å.", "relaxation_energy_eV": {"HSE06": 2.42, "DD-r²SCAN": 2.68, "HISS": 2.68, "r²SCAN": 2.29}, "phonon_energy_meV": {"HSE06": 92, "DD-r²SCAN": 95, "HISS": 95, "r²SCAN": 91}, "Huang_Rhys_factor": {"HSE06": 25.0, "DD-r²SCAN": 27.0, "HISS": 27.0, "r²SCAN": 24.0}}, {"charge": -1, "net_spin_μB": 0, "structure_in_HSE06": "One H lies between the sites, with 3 Be at 1.43 Å.", "relaxation_energy_eV": {"HSE06": 2.51, "DD-r²SCAN": 2.71, "HISS": 2.71, "r²SCAN": 2.48}, "phonon_energy_meV": {"HSE06": 98, "DD-r²SCAN": 100, "HISS": 100, "r²SCAN": 98}, "Huang_Rhys_factor": {"HSE06": 25.0, "DD-r²SCAN": 26.0, "HISS": 26.0, "r²SCAN": 24.0}}], "electron_capture": {"reaction": "H_i(0) + e⁻ → H_i(-1)", "centre": "neutral", "energy_released_eV": {"HSE06": 4.8, "DD-r²SCAN": 5.72, "HISS": 5.42, "r²SCAN": 4.52}, "Marcus's_barrier_eV": {"HSE06": 0.55, "DD-r²SCAN": 0.85, "HISS": 0.69, "r²SCAN": 0.48}, "emitted_light_eV": {"HSE06": 2.29, "DD-r²SCAN": 3.01, "HISS": 2.72, "r²SCAN": 2.04}, "its_width_at_0_K_eV": {"HSE06": 1.1, "DD-r²SCAN": 1.15, "HISS": 1.15, "r²SCAN": 1.1}, "absorbed_light_that_frees_the_carrier_eV": {"HSE06": 7.23, "DD-r²SCAN": 8.4, "HISS": 8.1, "r²SCAN": 6.82}, "direct_multiphonon_cross_section_at_300_K_cm²": {"HSE06": 2.2e-18, "DD-r²SCAN": 1.4e-20, "HISS": 1.7e-19, "r²SCAN": 1.3e-17}, "its_range_among_the_hybrids_in_decades": 2.2, "in_HSE06": {"coupling_eV_per_u½Å": 0.11, "coupling_taken_at": "H_i(-1)", "Sommerfeld_factor_at_300_K": 1.0, "coefficient_at_300_K_cm³_per_s": 3.4e-11, "cross_section_cm²": {"150 K": 2.5e-18, "450 K": 3.3e-18}, "its_activation_energy_near_300_K_eV": 0.01}}, "hole_capture": {"reaction": "H_i(-1) + h⁺ → H_i(0)", "centre": "attractive", "energy_released_eV": {"HSE06": 4.76, "DD-r²SCAN": 5.99, "HISS": 5.42, "r²SCAN": 4.04}, "Marcus's_barrier_eV": {"HSE06": 0.53, "DD-r²SCAN": 1.01, "HISS": 0.69, "r²SCAN": 0.28}, "emitted_light_eV": {"HSE06": 2.34, "DD-r²SCAN": 3.32, "HISS": 2.74, "r²SCAN": 1.74}, "its_width_at_0_K_eV": {"HSE06": 1.07, "DD-r²SCAN": 1.15, "HISS": 1.15, "r²SCAN": 1.01}, "absorbed_light_that_frees_the_carrier_eV": {"HSE06": 7.27, "DD-r²SCAN": 8.7, "HISS": 8.13, "r²SCAN": 6.52}, "doubts_on_the_cross_section": "An attractive centre often captures much faster through its hydrogen-like states.", "direct_multiphonon_cross_section_at_300_K_cm²": {"HSE06": 3e-18, "DD-r²SCAN": 2.1e-21, "HISS": 4e-19, "r²SCAN": 1.2e-16}, "its_range_among_the_hybrids_in_decades": 3.2, "in_HSE06": {"coupling_eV_per_u½Å": 0.037, "coupling_taken_at": "H_i(0)", "Sommerfeld_factor_at_300_K": 22.0, "coefficient_at_300_K_cm³_per_s": 2.9e-11, "cross_section_cm²": {"150 K": 5.1e-18, "450 K": 3.4e-18}, "its_activation_energy_near_300_K_eV": -0.01}}, "agreement_between_methods": {"the_level_lies": {"in the gap's lower half": "HSE06, HISS and r²SCAN", "in the gap's upper half": "DD-r²SCAN"}, "the_lower_barrier_on_the_curves_is": {"the electron's": "HSE06, DD-r²SCAN and HISS", "neither, within 0.05 eV or both too high": "r²SCAN"}, "the_electron's_capture_is": {"inverted": "HSE06, DD-r²SCAN, HISS and r²SCAN"}, "the_hole's_capture_is": {"inverted": "HSE06, DD-r²SCAN, HISS and r²SCAN"}, "range_of_λ_among_the_hybrids_as_percent_of_its_mean": 9}, "atoms_in_HSE06": {"orbital_that_takes_the_carrier": "By Löwdin's projections at x = 0.5 and one k-point, which can make like atoms differ, it has 57% on H1 (mostly s), 6% on O6 (mostly p), 6% on O4 (mostly p) and 6% on O5 (mostly p), and 0% on the half of the atoms that is furthest from the defect.", "bonds_and_near_distances_that_change_most_Å_from_0_to_-1": ["Be3–H1 1.689 → 1.427", "Be2–H1 1.688 → 1.428", "Be1–H1 1.688 → 1.428", "O7–Be1 1.642 → 1.851", "O8–Be2 1.642 → 1.851", "Be3–O9 1.641 → 1.851"], "columns": "atom | place at x = 0, in Å from the defect's middle | move to x = 1, in Å | moments at x = 0 and 1, in μB | Bader charges likewise", "nearest_atoms": ["H1 | 0.00 0.00 0.00 | 0.00 0.00 -0.13 | 0.35 0.00 | -0.10 -0.82", "Be1 | 1.34 0.78 -0.67 | -0.18 -0.10 0.06 | 0.05 0.00 | 1.75 1.75", "Be2 | 0.00 -1.55 -0.67 | 0.00 0.21 0.06 | 0.05 0.00 | 1.75 1.75", "Be3 | -1.34 0.78 -0.67 | 0.18 -0.10 0.06 | 0.05 0.00 | 1.75 1.75", "O1 | 1.37 0.79 1.03 | 0.01 0.01 0.06 | 0.07 0.00 | -1.73 -1.75", "O2 | -1.37 0.79 1.03 | -0.02 0.01 0.06 | 0.07 0.00 | -1.73 -1.75", "O3 | 0.00 -1.58 1.03 | 0.00 -0.02 0.06 | 0.07 0.00 | -1.73 -1.75", "O4 | -1.38 -0.80 -1.23 | -0.07 -0.04 -0.06 | 0.07 0.00 | -1.73 -1.75", "O5 | 0.00 1.60 -1.23 | 0.00 0.08 -0.06 | 0.07 0.00 | -1.73 -1.75", "O6 | 1.38 -0.80 -1.23 | 0.07 -0.04 -0.06 | 0.07 0.00 | -1.73 -1.75", "O7 | 2.69 1.55 -1.19 | 0.00 0.00 0.01 | 0.00 0.00 | -1.75 -1.75", "O8 | 0.00 -3.11 -1.19 | 0.00 0.01 0.01 | 0.00 0.00 | -1.75 -1.75", "O9 | -2.69 1.55 -1.19 | 0.00 0.00 0.01 | 0.00 0.00 | -1.75 -1.75"]}, "curves_in_HSE06": {"columns": "x | Q in u½Å | the cell's energy in eV above its own minimum, of H_i(0) | of H_i(-1). Brackets mark a point that the curve leaves out, as one charge's electrons are changing their state there or before it, and a dash one that wasn't obtained.", "points": ["-1.03 | -1.52 | 2.621 | 7.990", "-0.77 | -1.14 | 1.414 | 6.225", "-0.51 | -0.76 | 0.610 | 4.674", "-0.26 | -0.38 | 0.147 | 3.305", "0.00 | 0.00 | 0.000 | 2.161", "0.25 | 0.37 | 0.135 | 1.256", "0.50 | 0.74 | 0.533 | 0.578", "0.75 | 1.10 | 1.182 | 0.150", "1.00 | 1.47 | 2.073 | 0.000", "1.24 | 1.83 | 3.159 | 0.155", "1.48 | 2.17 | 4.367 | 0.616", "1.71 | 2.51 | (5.707) | 1.419", "1.94 | 2.85 | (7.035) | 2.623"]}, "host_crystal": {"primitive_cell_Å": ["2.6907 0.0000 0.0000", "-1.3454 2.3303 0.0000", "0.0000 0.0000 4.3706"], "supercell_matrix": [[-3, -5, 1], [-5, -3, -1], [4, 1, -2]], "nearest_image_Å": 12.5, "means_over_directions_in_r²SCAN": {"optical_permittivity": 2.96, "static_permittivity": 6.98, "mean_longitudinal_optical_phonon_meV": 137}, "masses_of_one_band_and_valley_in_HSE06": {"electron": {"density_of_states": 0.57, "harmonic_mean": 0.57}, "hole": {"density_of_states": 1.5, "harmonic_mean": 0.88}}}, "notes_on_the_results": {"notes_with_values_in_HSE06_unless_they_name_another_method": ["H_i(0) is never the lowest charge (a negative U), by at least 0.74 eV: +1 and -1 are equal at 5.50 eV from the valence band's edge."]}, "run_times": ["HSE06 relaxation and search for lower electronic states in our DFT code, 3 runs (225 atoms): 17 to 21 s each on one H100.", "HSE06 in our DFT code: both charges' relaxations, the points of both curves, and the searches for lower electronic states (225 atoms): 127 s on one H100.", "HSE06 relaxation of the perfect supercell, and band edges in the primitive cell, in our DFT code (224 atoms): 22 s on one H100.", "HSE06 electron–phonon couplings with the band edges in our DFT code (225 atoms): 97 s on one H100.", "DD-r²SCAN in our DFT code: both charges' relaxations, the points of both curves, and the searches for lower electronic states (225 atoms): 171 s on one H100.", "DD-r²SCAN relaxation of the perfect supercell, and band edges in the primitive cell, in our DFT code (224 atoms): 14 s on one H100.", "HISS in our DFT code: both charges' relaxations, the points of both curves, and the searches for lower electronic states (225 atoms): 213 s on one H100.", "HISS relaxation of the perfect supercell, and band edges in the primitive cell, in our DFT code (224 atoms): 36 s on one H100.", "r²SCAN in our DFT code: both charges' relaxations, the points of both curves, and the searches for lower electronic states (225 atoms): 567 s on 32 vCPUs (AMD EPYC 9755).", "r²SCAN relaxation of the perfect supercell, and band edges in the primitive cell, in our DFT code (224 atoms): 10 s on 32 vCPUs (AMD EPYC)."]}